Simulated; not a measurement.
{"subject": "Segregation of C in place of Si to the coincidence interface of Si-terminated CoSi2(111) with bcc Ta(110)", "series": ["Guests in place of Si at the coincidence interface of Si-terminated CoSi2(111) with bcc Ta(110), in which the guest changes", "C in place of Si at the interfaces of CoSi2 (fluorite), in which the other material or the faces that meet changes"], "method": "Plane-wave PAW r²SCAN, at a cutoff of 510 eV, with no spin–orbit coupling, zero-point energy or entropy. The periodic cell has 184 sites and one guest for every 1.22 nm² of the interface, 9.9 Å from its images. Its size is fixed, and its second interface, whose atoms are held, is 12.5 Å away across the CoSi2. The learned potential PET-MAD proposed forms at the interface from 65 starts. r²SCAN relaxed 7 of those forms, mostly the likeliest to be lowest. The perfect crystal, in a cell of 96 sites, was searched likewise. Throughout, the perfect crystal included, the guest replaces one Si atom. It may prefer another sort of site, which isn't compared here. A guest beside a vacancy wasn't tried, and a large one may lie lower there. Nor was it tried on the sites of the Ta or inside that, where it may lie lower. Relaxations ran to 0.015 eV/Å, looser than the program's default, on 4 k-points with a Gaussian smearing of 0.25 eV. Each energy is a single point on 23 k-points, at a smearing of 0.15 eV, with a search for lower electronic states, extrapolated to no smearing. In those the program solves a few k-points and interpolates to the rest, which isn't its default, and the search's trials take a coarser mesh. The other cells' meshes are about as dense. The other methods are such single points on r²SCAN's lowest structures, scaled to their own volume of CoSi2: PBEsol (390 eV, lengths × 0.9993) and RPBE (390 eV, lengths × 1.0144). Neighbours are an element's atoms up to 1.25 times as far as its nearest. A segregation energy is a form's energy less that of the guest's lowest form in the perfect crystal, so a negative one means that the interface binds it. Whether the guest would dissolve or precipitate isn't tested.", "known_errors": "In our tests on 6 cases at interfaces, twice the area moved the lowest segregation energy by 0.04 eV on average (8% of the mean size, and at most 0.11 eV), and the change in the work of separation by 0.07 eV on average (8% of the mean size, and at most 0.18 eV). Harder searches on other potentials found a form over 0.05 eV lower, in the bulk or at the interface, in none of 20 random cases, and on the faces in 4 of 20. None of those tests had a compound wire or SiO2. ", "lab_check": "Too few measurements could be compared to pass or fail our segregation energies at interfaces. Against the only one, a loosely measured enthalpy at Al's interface with Al₂O₃, r²SCAN bound the guest too weakly, by 57% of the measured size.", "clean_interface": {"method": "r²SCAN", "surface_cells_of_wire_and_partner": [5, 8], "angle_between_their_shortest_lattice_vectors_deg": 24.7, "wire_strain_percent": 0, "partner_principal_strains_percent": [0.5, -1.5], "wire_thickness_A": 12.5, "partner_thickness_A": 9.2, "wire_atoms_in_a_full_layer": 30, "wire_atoms_added_at_the_interface": 0, "wires_outer_layers": [{"atoms": 30, "spacing_from_the_partners_first_layer_A": 2.74}], "pairs_across_the_interface": {"Co-Ta": {"shortest_A": 2.75, "within_3.55_A": {"pairs_per_nm2": 21.3, "mean_A": 3.1}}, "Si-Ta": {"shortest_A": 2.46, "within_3.37_A": {"pairs_per_nm2": 26.2, "mean_A": 2.78}}}, "a_layer_of_the_wire": "It has 3 planes, over which its values are means. The outermost plane is 2.08 Å from the partner's first layer.", "work_of_separation_J_m2": 3.91, "work_of_parting_one_layer_within_the_wire_J_m2": 3.05, "found_by": "learned potentials' searches over translations and the number of the wire's formula units, with the lowest forms relaxed in r²SCAN. The orientation and termination were chosen, and the interface was kept sharp."}, "in_the_perfect_crystal": [{"form": "in place of Si", "r²SCAN": {"site_without_the_guest": {"neighbours": "4 Co at a mean 2.30 Å and 6 Si at a mean 2.66 Å", "Voronoi_volume_A3": 13.5}, "guest_off_that_site_A": 0.5, "guest_to_neighbours_A": {"Co": [1.9, 1.95, 1.96, 1.96], "Si": [2.38, 2.38, 2.39]}, "guest_Voronoi_volume_A3": 10.0, "largest_move_of_the_host_A": 0.6, "guest_Bader_charge_e": -0.94}}], "at_the_interface": [{"form": "in place of Si, 1.3 Å from the plane (the roomiest site)", "such_places_per_nm2": 1.63, "r²SCAN": {"site_without_the_guest": {"neighbours": "3 Co at a mean 2.27 Å, 3 Si at a mean 2.60 Å and 2 Ta at a mean 2.66 Å", "Voronoi_volume_A3": 13.8}, "guest_off_that_site_A": 0.88, "guest_to_neighbours_A": {"Co": [1.85, 1.87, 1.9], "Si": [2.11, 2.46], "Ta": [2.16]}, "guest_Voronoi_volume_A3": 9.8, "largest_move_of_the_host_A": 1.19, "guest_Bader_charge_e": -1.28, "segregation_energy_eV": -2.09}}, {"form": "off its site, on the plane, with one Si site left empty 1.7 Å away", "such_places_per_nm2": 1.63, "r²SCAN": {"site_without_the_guest": {"neighbours": "3 Co at a mean 2.25 Å, 2 Ta at a mean 2.65 Å and 3 Si at a mean 2.60 Å", "Voronoi_volume_A3": 13.6}, "guest_off_that_site_A": 1.73, "guest_to_neighbours_A": {"Co": [1.99, 2.01], "Ta": [2.07, 2.12, 2.5, 2.56], "Si": [2.58, 2.58, 2.83]}, "guest_Voronoi_volume_A3": 9.8, "largest_move_of_the_host_A": 1.24, "guest_Bader_charge_e": -1.43, "segregation_energy_eV": -1.84}}, {"form": "in place of Si, 0.3 Å from the plane", "such_places_per_nm2": 1.63, "r²SCAN": {"site_without_the_guest": {"neighbours": "3 Co at a mean 2.27 Å, 3 Si at a mean 2.55 Å and 3 Ta at a mean 2.67 Å", "Voronoi_volume_A3": 12.9}, "guest_off_that_site_A": 1.12, "guest_to_neighbours_A": {"Co": [2.06, 2.13], "Ta": [2.15, 2.17, 2.52, 2.59], "Si": [2.34]}, "guest_Voronoi_volume_A3": 11.4, "largest_move_of_the_host_A": 0.35, "guest_Bader_charge_e": -1.45, "segregation_energy_eV": -1.63}}, {"form": "in place of Si, 0.1 Å from the plane", "such_places_per_nm2": 1.63, "r²SCAN": {"site_without_the_guest": {"neighbours": "3 Co at a mean 2.30 Å, 4 Ta at a mean 2.81 Å and 3 Si at a mean 2.65 Å", "Voronoi_volume_A3": 13.5}, "guest_off_that_site_A": 1.22, "guest_to_neighbours_A": {"Co": [1.87, 1.98], "Ta": [2.08, 2.11, 2.16]}, "guest_Voronoi_volume_A3": 10.1, "largest_move_of_the_host_A": 1.12, "guest_Bader_charge_e": -1.45, "segregation_energy_eV": -1.53}}, {"form": "in place of Si, 0.3 Å from the plane", "such_places_per_nm2": 1.63, "r²SCAN": {"site_without_the_guest": {"neighbours": "3 Co at a mean 2.27 Å, 3 Si at a mean 2.59 Å and 3 Ta at a mean 2.68 Å", "Voronoi_volume_A3": 13.1}, "guest_off_that_site_A": 1.16, "guest_to_neighbours_A": {"Co": [2.05, 2.13], "Ta": [2.13, 2.17, 2.48, 2.58], "Si": [2.44]}, "guest_Voronoi_volume_A3": 11.4, "largest_move_of_the_host_A": 0.34, "guest_Bader_charge_e": -1.44, "segregation_energy_eV": -1.49}}, {"form": "in place of Si, 2.6 Å from the plane (the tightest site)", "such_places_per_nm2": 1.63, "r²SCAN": {"site_without_the_guest": {"neighbours": "4 Co at a mean 2.26 Å and 5 Si at a mean 2.55 Å", "Voronoi_volume_A3": 12.5}, "guest_off_that_site_A": 0.83, "guest_to_neighbours_A": {"Co": [1.87, 1.88, 1.9], "Si": [2.08, 2.15]}, "guest_Voronoi_volume_A3": 11.0, "largest_move_of_the_host_A": 0.27, "guest_Bader_charge_e": -1.15, "segregation_energy_eV": -0.51}}], "lowest_form": {"segregation_energy_eV": {"r²SCAN": -2.09, "PBEsol": -1.96, "RPBE": -1.82}, "agreement": "The methods agree on the sign. In r²SCAN, PBEsol and RPBE the interface binds the guest. They span 0.27 eV, or 13% of the largest."}, "cohesion": {"method": "The cell is parted between its two materials by 13 Å of vacuum, with a dipole correction, and relaxed. The change in the work of separation is the guest's energy on the faces less that in its lowest form at the interface (Rice and Wang's measure), so a positive one strengthens it and a negative one embrittles it. This is ideal brittle parting, with no plasticity, and it matters only as far as the guest gathers there. r²SCAN relaxed 8 of the potential's forms on the faces. The two materials stay joined at the cell's second interface.", "lab_check": "This sort missed its lab check, of the sign of a guest's effect on adhesion. With the guest in the lowest form that counted on either face, r²SCAN (in some cases r²SCAN+rVV10) had the right sign in 12 of 13 cases where it lowers a measured adhesion, and in 6 of 11 where it raises one (3 of 11 before we found values on oxides' faces unsound, and stopped counting them). With the guest kept on the wire's face those were 9 of 13 and 9 of 11. Most of the measurements are loose, and a bare face can be far more reactive than a real one.", "with_the_guest_on_the_face_of_the_wire": {"form": "in place of Si, 1.6 Å beneath the outermost plane of the face of CoSi2", "r²SCAN": {"site_without_the_guest": {"neighbours": "4 Co at a mean 2.30 Å and 6 Si at a mean 2.62 Å", "Voronoi_volume_A3": 13.2}, "guest_off_that_site_A": 0.69, "guest_to_neighbours_A": {"Co": [1.85, 1.86, 1.91, 1.92], "Si": [2.13, 2.25]}, "guest_Voronoi_volume_A3": 8.9, "largest_move_of_the_host_A": 1.07, "guest_Bader_charge_e": -1.14, "change_in_work_function_eV": -0.18, "segregation_energy_eV": -1.07}, "change_in_work_of_separation_eV_per_guest": {"r²SCAN": 1.01, "PBEsol": 1.05, "RPBE": 0.9}, "at_this_coverage": {"r²SCAN": {"J_m2": 0.13, "percent_of_the_clean_work": 3.4}}, "agreement": "The methods agree on the sign. In r²SCAN, PBEsol and RPBE it raises the work of this parting, which isn't the easiest. They span 0.15 eV, or 14% of the largest."}, "with_the_guest_on_the_face_of_the_other_material": {"form": "0.3 Å beyond the outermost plane of the face of Ta, with one Si site left empty on the other face", "r²SCAN": {"site_without_the_guest": {"neighbours": "3 Co at a mean 2.27 Å and 3 Si at a mean 2.60 Å"}, "guest_to_neighbours_A": {"Ta": [2.05, 2.05, 2.22, 2.22, 2.45]}, "largest_move_of_the_host_A": 0.43, "guest_Bader_charge_e": -1.85, "change_in_work_function_eV": -0.02, "segregation_energy_eV": -3.11}, "change_in_work_of_separation_eV_per_guest": {"r²SCAN": -1.02, "PBEsol": -0.64, "RPBE": -1.16}, "at_this_coverage": {"r²SCAN": {"J_m2": -0.13, "percent_of_the_clean_work": -3.4}}, "agreement": "The methods agree on the sign. In r²SCAN, PBEsol and RPBE it lowers the work of separation of the interface. They span 0.52 eV, or 45% of the largest."}, "notes_on_the_results": {"doubts": ["The clean CoSi2 parts more easily within itself, so this isn't where the joint would break, and its own atoms may also gain by staying on the other face."]}}, "structure": {"about": "The lowest form at the interface, relaxed in r²SCAN, in Å, from the guest outwards. The interface is normal to z.", "cell": [[-7.517, 6.51, 0.0], [-11.276, -6.51, 0.0], [-0.964, 0.366, 21.66]], "atoms": "C 0.00 0.00 0.00; Co 1.50 1.08 -0.08; Co -1.75 0.66 -0.10; Co -0.51 -1.82 -0.21; Si 1.50 -1.01 -1.09; Ta -0.08 -0.11 2.15; Si -0.31 2.19 -1.08; Si -2.45 -1.15 -1.21; Si 1.52 1.11 -2.63; Si 1.34 -3.04 0.33; Si -0.42 -2.11 -2.61; Si 3.48 -0.04 0.39; Si -2.20 1.06 -2.56; Ta 0.09 2.74 2.29; Si -2.25 2.83 0.32; Ta 2.49 -1.32 2.40; Si 1.59 3.39 0.35; Ta -2.59 1.20 2.46; Ta -0.32 -2.91 2.38; Co 1.50 -1.05 -3.32; Si -2.24 -3.20 0.34; Ta 2.77 1.60 2.28; Co -0.35 2.20 -3.34; Si -3.99 0.20 0.42; Ta -2.88 -1.62 2.28; Co 3.42 -2.25 -0.15; Si 3.29 2.18 -1.22; Si -0.39 0.01 -4.19; Co -2.31 -1.07 -3.44; Co -0.54 4.37 -0.05; Si -0.42 -4.26 -1.06; Si 3.38 -2.16 -2.57; Co -4.28 -2.10 -0.12; Si -4.24 2.19 -1.10; Ta 1.37 0.73 4.67; Ta -1.46 -0.89 4.67; Si -0.43 4.35 -2.52; Ta -1.20 1.96 4.74; Ta 1.11 -2.12 4.73; Co 3.37 2.15 -3.50; Co 5.17 1.28 -0.23; Ta -2.45 4.09 2.46; Si 3.38 -0.01 -4.20; Si -4.20 -2.15 -2.63; Si 1.52 -3.22 -4.09; Si 5.22 -1.03 -1.07; Co -0.39 -4.29 -3.32; Co 3.14 4.44 -0.83; Si 1.49 3.25 -4.24; Co -4.11 2.15 -3.29; Si -2.26 3.26 -4.12; Si -2.27 -3.23 -4.19; Si 1.22 5.54 -1.01; Co -2.26 -5.37 -0.17; Ta 3.13 4.43 2.27; Ta 5.37 0.32 2.40; Si -4.12 0.04 -4.27; Si 1.51 -1.02 -5.65; Si 5.24 1.13 -2.60; Ta -5.51 -0.52 2.32; Si 4.86 3.53 0.18; Ta -3.09 -4.60 2.37; Ta 0.49 5.52 2.37; Si -4.19 -4.23 -1.07; Si -0.37 2.17 -5.67; Ta 1.61 3.56 4.68; Ta -5.17 2.31 2.35; Co -6.06 1.18 -0.14; Ta 3.93 -0.50 4.74; Ta -4.06 0.31 4.74; Si -6.05 -0.99 -1.21; Si -2.26 -1.05 -5.74; Ta -1.69 -3.75 4.74; Si 3.48 4.32 -2.95; Co 5.25 -1.06 -3.33; Si -2.27 -5.39 -2.56; Co 1.50 5.39 -3.24; Co -0.36 0.02 -6.53; Si -6.04 1.12 -2.60; Ta 4.18 2.34 4.71; Ta -0.97 4.79 4.75; Co -4.13 -4.31 -3.34; Ta -4.25 -2.51 4.74; Ta -3.82 3.16 4.75; Ta 5.66 3.13 2.46; Co -5.96 -1.02 -3.47; Ta -0.04 -0.09 7.02; Si 7.01 0.21 0.36; Si 3.38 2.19 -5.78; Si -0.41 -4.28 -5.63; Co 1.52 -3.18 -6.38; Si -4.13 2.20 -5.60; Co 3.38 0.02 -6.53; Si 5.30 3.25 -4.25; Co 1.49 3.32 -6.60; Co -2.30 3.24 -6.42; Si 1.52 1.10 -7.31; Ta 0.20 2.75 7.04; Si -0.34 -2.16 -7.26; Ta 2.53 -1.33 7.04; Ta -2.65 1.12 7.04; Co -2.25 -3.22 -6.52; Ta -0.28 -2.93 7.06; Ta 2.78 1.53 7.02; Si -2.20 1.11 -7.31; Si 5.23 -1.04 -5.63; Ta -2.85 -1.72 7.04; Co -4.14 0.08 -6.63; Si -7.91 -0.16 0.19; Si 1.50 5.45 -5.58; Ta 1.83 6.41 4.74; Si -4.12 -4.28 -5.67; Si -0.47 4.41 -6.92; Si 7.15 0.02 -4.08; Ta -6.61 1.55 4.75; Si 3.42 -2.14 -7.25; Ta 6.77 1.12 4.76; Si -5.99 -1.08 -5.74; Ta -6.85 -1.31 4.71; Ta -8.04 0.80 2.45; Ta -2.40 3.97 7.08; Si -4.11 -2.15 -7.32; Ta 2.99 4.37 7.03; Si -0.30 -0.02 -8.82; Ta 5.36 0.32 7.07; Ta -5.44 -0.51 7.05; Si -7.92 0.05 -4.14; Ta -3.11 -4.59 7.05; Co 5.28 3.27 -6.55; Ta 0.42 5.59 7.09; Si 5.30 1.08 -7.27; Ta -5.22 2.34 7.10; Si 3.43 4.36 -7.30; Si -6.12 1.16 -6.92; Si -2.23 -5.39 -7.26; Si 1.65 -3.19 -8.66; Si 3.45 -0.04 -8.80; Si -2.20 3.22 -8.69; Ta 1.38 0.74 9.41; Ta -1.42 -0.92 9.41; Ta -1.20 1.86 9.31; Si 1.79 3.19 -8.85; Co 7.17 0.07 -6.37; Si -2.19 -3.29 -8.80; Si -3.85 -0.06 -8.85; Ta -5.68 -3.35 7.04; Ta 1.16 -2.22 9.46; Co 1.54 1.10 -9.72; Co -0.25 -2.30 -9.64; Co -0.12 4.33 -9.05; Co -2.09 1.06 -9.82; Ta 3.91 -0.46 9.33; Ta -1.73 -3.71 9.33; Ta 1.54 3.62 9.44; Co -7.96 -0.01 -6.42; Ta -4.10 0.36 9.44; Si -0.30 2.44 -10.09; Si 1.53 -1.08 -10.21; Si -2.11 -1.25 -10.24; Ta 4.22 2.33 9.41; Co 3.54 -2.16 -9.77; Ta -4.26 -2.52 9.41; Ta -3.73 3.18 9.47; Ta -1.09 4.72 9.50; Ta -8.03 0.71 7.07; Co -4.10 -2.16 -9.72; Co -5.76 1.07 -9.05; Si 5.34 3.24 -8.82; Si 3.53 2.00 -10.24; Si 0.04 -4.55 -10.05; Co 5.39 0.95 -9.64; Si -4.18 2.08 -10.23; Co 3.55 4.31 -9.82; Si 7.28 0.06 -8.66; Co -2.10 -5.41 -9.77; Si 5.67 -1.29 -10.05; Ta -6.84 -1.40 9.31; Si 1.46 5.34 -10.23; Ta 6.80 1.04 9.46; Si -7.84 -0.03 -8.69; Si -5.93 -0.82 -10.09; Ta -6.73 1.47 9.50; Si -4.11 -4.33 -10.21; Ta -9.37 -0.07 9.47"}, "run_times": ["relaxations with the learned potential PET-MAD, which propose the guest's sites, 3 runs (96 to 184 atoms): 161 to 732 s each on 16 vCPUs (AMD EPYC, Intel Xeon).", "r²SCAN relaxation, 7 runs (96 atoms): 70 to 647 s each on 8 vCPUs (AMD EPYC, Intel Xeon).", "r²SCAN single point, with a search for lower electronic states, in the DFT code, 2 runs (96 atoms): 477 to 619 s each on 8 vCPUs (AMD EPYC).", "PBEsol stresses of the perfect crystal, for its lattice, in the DFT code (3 atoms): 6 s on 16 vCPUs (AMD EPYC).", "PBEsol single point, with a search for lower electronic states, in the DFT code, 2 runs (96 atoms): 176 to 305 s each on 8 vCPUs (AMD EPYC, Intel Xeon).", "RPBE stresses of the perfect crystal, for its lattice, in the DFT code (3 atoms): 6 s on 16 vCPUs (AMD EPYC).", "RPBE single point, with a search for lower electronic states, in the DFT code, 2 runs (96 atoms): 157 to 163 s each on 8 vCPUs (AMD EPYC).", "r²SCAN relaxation, 14 runs (184 atoms): 462 to 1,788 s each on 16 vCPUs (AMD EPYC, Intel Xeon).", "r²SCAN single point, with a search for lower electronic states, in the DFT code, 7 runs (184 atoms): 1,777 to 3,447 s each on 16 vCPUs (AMD EPYC, Intel Xeon).", "PBEsol single point, with a search for lower electronic states, in the DFT code (184 atoms): 1,083 s on 16 vCPUs (Intel Xeon).", "PBEsol single point, with a search for lower electronic states, in the DFT code, 2 runs (184 atoms): 32 to 48 s each on one H200.", "RPBE single point, with a search for lower electronic states, in the DFT code (184 atoms): 1,076 s on 16 vCPUs (Intel Xeon).", "RPBE single point, with a search for lower electronic states, in the DFT code, 2 runs (184 atoms): 38 to 48 s each on one H200.", "r²SCAN relaxation (184 atoms): 28 s on one H200.", "r²SCAN relaxation, 14 runs (184 atoms): 22 to 51 s each on one H100.", "r²SCAN single point, with a search for lower electronic states, in the DFT code (184 atoms): 106 s on one H200.", "r²SCAN single point, with a search for lower electronic states, in the DFT code, 2 runs (184 atoms): 152 to 160 s each on one H100.", "PBEsol single point, with a search for lower electronic states, in the DFT code, 2 runs (184 atoms): 44 to 48 s each on one H100.", "RPBE single point, with a search for lower electronic states, in the DFT code, 2 runs (184 atoms): 47 to 51 s each on one H100."]}